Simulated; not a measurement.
{"formula": "SrTiO3", "space_group": "I4/mcm", "property": "lattice thermal conductivity", "of": {"temperature_K": 300}, "method": {"name": "harmonic phonons by finite displacements in r²SCAN", "program": "Our DFT code for the forces and phonopy 4.13 for the interpolation, with our own scripts for the force constants and sums", "known_error": "In our tests of r²SCAN, 11 of 136 crystals with a measured structure had an imaginary mode, and in 7 crystals whose lowest mode was at 20i to 73i cm⁻¹, VASP's lay within 9 cm⁻¹ of it."}, "notes": ["The remaining notes are on the crystal's structure and ground state.", "The gap in r²SCAN is typically 20 to 30% too narrow, by our tests."], "caution": "Some of these results are doubtful; see the notes after them.", "values": {"conductivity_W_per_m_K": null}, "structure": {"cell": {"a": 5.518, "c": 7.827}, "sites": [["Sr", "4b", 0, 0.5, 0.25], ["Ti", "4c", 0, 0, 0], ["O", "4a", 0, 0, 0.25], ["O", "8h", 0.2333, 0.7333, 0]], "relaxed_in": "r²SCAN", "starting_structure": "a calculated one from the Materials Project"}, "measured": ["The measured thermal conductivity of the lattice is 11 W/(m K), at 300 K, by a one-heater, two-thermometer technique, on a single crystal, for the crystal whose published structure has space group Pm-3m (Martelli et al., arXiv:1802.05868, 2018).", "Defects scatter too, so a real sample's value tends to lie below a perfect crystal's."], "ground_state": {"method": "r²SCAN", "program": "our DFT code", "energy_above_hull_meV_per_atom": 0, "magnetic_order": "none"}, "notes_on_the_results": {"notes": ["No conductivity was calculated, since the Boltzmann equation needs every phonon to be real.", "There are imaginary modes at 1 of the 4 wavevectors that were calculated. The lowest calculated mode is 86i cm⁻¹ at Γ. It has 65% of its kinetic energy on O and 31% on Ti, and moves the atoms mostly perpendicular to c. O moves furthest. So the crystal would distort at 0 K, unless zero-point motion prevents it. Heat can make such a structure stable, which harmonic phonons can't show."]}, "run_times": {"this_property": ["Our DFT code, r²SCAN single point, 9 runs (10 atoms, 6×6×6 k-mesh): 11 to 34 s each on 4 vCPUs (AMD EPYC), summing to 4.2 min.", "Our DFT code, r²SCAN single point, 17 runs (20 atoms, 108 k-points): 13 to 21 s each on 16 vCPUs (AMD EPYC), summing to 4.5 min.", "Our DFT code, r²SCAN DFPT permittivity and Born charges with their ground state (10 atoms, 5×5×5 k-mesh, further k-points of its own for the field's response): 9 s on 16 vCPUs (AMD EPYC).", "phonopy, phonon spectrum and thermal properties from given force constants (10 atoms): 4 s on 4 vCPUs (AMD EPYC).", "phonopy, phonon density of states from given force constants (10 atoms): 3 s on 4 vCPUs (AMD EPYC).", "Together these used 92 vCPU-minutes."]}}